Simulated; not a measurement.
{"step": "Si2H6* → 2 SiH3*", "covered_by": "PF3*, 5 in the cell, or 4.0 a nm²", "face": "tetragonal MoSi₂(112)", "about": "Part of a network of reactions for the thermal atomic layer deposition of MoSi2 on itself. The slab was cut from the crystal at rev-vdW-DF2's lattice (a = 3.215, c = 7.867 Å), and is 8.3 Å thick, with its lowest 57% of atoms held and Si outermost. In rev-vdW-DF2 it had the lowest surface energy of 19 endings of 9 low-index faces that aren't polar, each in its smallest cell, at chemical potentials midway between those of the film's equilibria with its two neighbouring solids. In rev-vdW-DF2's tests of this slab with Cl, CO and an adatom, a finer k-mesh than the energies' moved an energy of adsorption by up to 0.02 eV (1.8%), a wider cell (where the site was the same) by 0.03 eV (2.3%), and more held layers by 0.09 eV (7.4%), where the percentages are of those energies' mean size. Its outer atoms shift off their symmetric places, in patterns that lie within 0.02 eV a cell of one another. The film is taken to be this form of the crystal, though it may grow in another, or be amorphous.", "method": "Plane-wave PAW DFT in our DFT code. rev-vdW-DF2 made the structures and vibrations, from starts that learned potentials proposed, and r²SCAN+rVV10, optB88-vdW and RPBE are single points on those structures. optB88-vdW is close kin to rev-vdW-DF2, so their agreement shows little. RPBE has no dispersion, so it binds large fragments too weakly, to the slab and to each other. A star marks what is adsorbed. Energies are electronic, with no zero-point energy unless they say so. PET-MAD ran with D3 dispersion. The slab is Mo24Si60, with its lowest 48 atoms held, in a cell of 1.24 nm² by 30 Å, with a dipole correction. Its k-mesh is 2×2 shifted for structures and 3×3 for energies, which are extrapolated from a Gaussian smearing of 0.2 eV. Each energy had a search for lower electronic states. rev-vdW-DF2's also tested for a magnet, and the other methods have spin only where it found one. In a bond or a structure the slab's atoms are marked (s) and the layer's (l), and z is from the slab's highest atom under the layer alone. Atoms count as bonded within 1.22 times the sum of their covalent radii plus 0.1 Å, and hollows of different stacking aren't told apart. Wavenumbers are with the slab held still, so by the reduced mass the stretch of a bond to one of its atoms is too low, by up to about half where that atom is much the lighter. The layer is held still too, so the stretch of a heavy atom's bond to one of its light atoms can be several times too low. The layer's copies are spectators, and whatever the equation names is added to them. Every structure has that same count, which stay whole on the slab but are arranged anew, and its energy is taken against the layer alone, as its own search arranged it, which needn't be the lowest way. What is added can squeeze the spectators into the rest of a small cell, which can cost more than on a wide face at this coverage. Only a metal atom that is added, bare or in a complex, may bond to spectators, and not if one of its ligands is their like. Any other bond to one counts as another species, and so as another step. Whether such a layer would form, or last at a process's temperature, isn't tested here. Each reactant and product is at its lowest found, in a cell of its own with the whole layer. But Si2H6* was sought by landing the free molecule, so a lower form may lie behind a barrier. A path may pass through such a form, and the values still count from the given one.", "the_layer_alone_in_rev-vdW-DF2": {"copies_by_their_bonds": {"P to 1 Si": 3, "P to 1 Mo and 1 Si": 2}}, "search": "The learned potential PET-MAD began 18 scans and 40 guesses with the bonds half made, tried tops in 112 further arrangements of the spectators, and refined the lowest.", "known_errors": ["Against 15 barriers of small molecules on Ru, Rh, Ir and NiAl, derived from measurements (three are those of functionals that match molecular beams, one of them RPBE), the mean absolute error was 0.41 eV (46% of the mean size) in rev-vdW-DF2, 0.50 (55%) in r²SCAN+rVV10, 0.35 (39%) in optB88-vdW and 0.16 (18%) in RPBE. On average rev-vdW-DF2 put the 7 from the gas 0.56 eV (77%) too low, the 5 splittings on the surface 0.29 eV (31%) too low and the 3 recombinations 0.28 eV (22%) too high. In rev-vdW-DF2, 29 differences between them of over 0.2 eV (0.87 on average) were 58% off, and 86% had the right sign. So rev-vdW-DF2 missed our pass mark (0.2 eV and 25%, with differences under 50% off and 85% right in sign). RPBE met it. Trends between faces are barely tested. No measured case had a halogen, a precursor or a large ligand, or was on Mo or a silicide.", "That check is of clean faces. Among spectators only two values were checked, water's binding among O on Ru and CO's barrier to burning among O on Rh (with 0.44 of a layer, against the measured 0.5), and the mean absolute error was 0.18 eV (20% of the mean size) in rev-vdW-DF2, 0.33 (37%) in r²SCAN+rVV10, 0.18 (21%) in optB88-vdW and 0.27 (30%) in RPBE. These are too few for a pass.", "A lower arrangement may exist. A fragment that is no step's reactant has seldom had such a start.", "Of 161 random states and tops on covered faces, a search twice as long from another seed found one lower by over 0.1 eV for 29 (18%), by 1.12 eV at most, and only a higher one for 25. It found one for 1 of the 2 that had none.", "In 14 random cases with no spin in the narrower cells, VASP's r²SCAN+rVV10 gave the saddles' heights over their two ends within 0.008 eV of this program's on average (1.0% of their mean size), and 0.04 eV at worst."], "outcome": "Its barrier is unknown, which doesn't show that the step is slow. At the top that was found, a spectator had reacted or been pushed off, or an atom of the slab had left its site. That may mean that the layer leaves it no room or reacts with it, or only that the search failed.", "reaction_energy_eV": {"covered": {"r²SCAN+rVV10": -1.7, "optB88-vdW": -1.39, "RPBE": -1.21, "signs": "agree"}, "clean": {"rev-vdW-DF2": -1.29, "r²SCAN+rVV10": -1.45, "optB88-vdW": -1.28, "RPBE": -1.35}}, "doubts": ["Some of these results are doubtful; see the notes after them."], "notes_on_the_results": {"doubts": ["Si2H6*, with the layer, moves an atom of the slab by about 1.23 Å, so it doesn't simply lie on the face as that was cut.", "In rev-vdW-DF2 1 of 5 starts of Si2H6* didn't stay as they were. The lowest of those bonded to a spectator, or changed or pushed off one, 0.62 eV above the given state.", "SiH3*, with the layer, moves an atom of the slab by about 1.31 Å, so it doesn't simply lie on the face as that was cut.", "In rev-vdW-DF2 2 of 5 starts of SiH3* didn't stay as they were. The lowest of those bonded to a spectator, or changed or pushed off one, 0.05 eV below the given state, which may be short-lived."]}, "run_times": ["a search for a fragment's layers with the learned potential PET-MAD (112 atoms): 2,084 s on 16 vCPUs (AMD EPYC).", "anneals by molecular dynamics, and relaxations with a learned potential, and not DFT (104 atoms): 115 s on one shared H100.", "relaxations with a learned potential, and not DFT (104 atoms): 2 s on one shared H100.", "rev-vdW-DF2 relaxation of a slab in our DFT code, 4 runs (104 atoms): 227 to 426 s each on 16 vCPUs (AMD EPYC).", "rev-vdW-DF2 single point on a slab in our DFT code, with a search for lower electronic states, 4 runs (104 to 112 atoms): 51 to 736 s each on 16 vCPUs (AMD EPYC, Intel Xeon).", "a search for a fragment's poses with the learned potential PET-MAD (92 atoms): 175 s on 16 vCPUs (AMD EPYC).", "a search for a step's saddles with the learned potential PET-MAD, 2 runs (92 to 112 atoms): 747 to 3,126 s each on 16 vCPUs (AMD EPYC, Intel Xeon).", "a search for a fragment's poses among spectators with the learned potential PET-MAD (112 atoms): 632 s on 16 vCPUs (AMD EPYC).", "rev-vdW-DF2 search for a saddle and its ends in our DFT code, with the learned potential PET-MAD choosing the steps, 2 runs (112 atoms): 1,179 to 3,996 s each on 16 vCPUs (AMD EPYC, Intel Xeon).", "r²SCAN+rVV10 single point on a slab in our DFT code, with a search for lower electronic states, 2 runs (104 to 112 atoms): 129 to 345 s each on 16 vCPUs (AMD EPYC, Intel Xeon).", "optB88-vdW single point on a slab in our DFT code, with a search for lower electronic states, 2 runs (104 to 112 atoms): 58 s each on 16 vCPUs (AMD EPYC).", "RPBE single point on a slab in our DFT code, with a search for lower electronic states, 2 runs (104 to 112 atoms): 64 to 65 s each on 16 vCPUs (Intel Xeon).", "rev-vdW-DF2 relaxation of a held top in our DFT code, with the learned potential PET-MAD choosing the steps, 2 runs (112 atoms): 186 to 260 s each on 16 vCPUs (AMD EPYC, Intel Xeon).", "rev-vdW-DF2 force constants of an adsorbate by finite differences in our DFT code, 2 runs (112 atoms): 347 to 417 s each on 16 vCPUs (AMD EPYC, Intel Xeon)."]}